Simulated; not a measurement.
{"material": "amorphous Ge₂₇As₁₂Se₆₁", "family": "selector and phase-change alloys", "design": {"base": "Se", "second": "As", "second_percent": 12, "third": "Ge", "third_percent": 27, "fourth": null, "fourth_percent": 0}, "nominal_atomic_percent": {"As": 12.0, "Ge": 27.0, "Se": 61.0}, "method": "A learned potential (a NEP) cooled 6 melts of about 100 atoms (starting temperature 1200 K) at 0.7 K/ps, under 0.3 GPa, and another, PET-MAD, annealed them. r²SCAN+rVV10 then relaxed each glass's atoms and volume at 0 K. The melts were cooled under a load, which was chosen to bring six trial glasses near their measured densities. So fast a quench leaves more disorder than a real glass has, and the composition may really crystallise or unmix. VASP then calculated the cells in r²SCAN+rVV10 at one k-point, without spin. A cell counts as relaxed if no force is over 0.15 eV/Å. A learned potential proposes how the ions follow a strain or a field, and directions in which it slides are pinned. That can leave one cell's modulus a fifth too high. The moduli are Voigt's averages, an upper bound. Neighbours are counted within 0.4 Å of the sum of their covalent radii but not across four-membered rings, and their means are over the atoms. The mean bond length averages each kind of bond's median. The formation energy is from the elements' crystals and molecules, whose runs had their own cutoff and k-meshes, with no correction. The electrons' responses are plain r²SCAN's. The spectrum is of independent electrons on a finer mesh, with the empty bands raised by HSE06's shift. Tauc's line is fitted where α is 100,000 to 400,000 per cm. The index is at 1550 nm, from that spectrum alone. The index leaves out the defects' absorption, below the Tauc gap or under 0.25 eV in r²SCAN. A nearly gapless cell's index can be a fifth from the others'.", "check_against_measurements": {"summary": "Against measurements on chalcogenide films and glasses, this method's mean error, and its root-mean-square error in a change, were: density 3% low and 4% (32 cases, and 1 with no value); Young's modulus 14% low and 20% (32 cases); index 7% high and 11% (18 cases); dielectric constant κ 4% high and 24% (8 cases, and 2 with no value); Tauc gap 22% low and 29% (27 cases). Over amorphous materials of all sorts, they were 1% high and 2% for 50 bond lengths, and 1% high and 13% for 53 coordination numbers. Between like materials the Tauc gap did no better than predicting no change. There were too few cases to judge dielectric constant κ. No formation energy or thermal conductivity was compared.", "properties": {"density": {"bar": "met", "least_change_taken_as_resolved": "10%"}, "Young's modulus": {"bar": "missed, with an error in a change of 20%, against a bar of 13% and 44% for predicting no change", "least_change_taken_as_resolved": "22%"}, "refractive index": {"bar": "missed, with an error in a change of 11%, against a bar of 3.5% and 22% for predicting no change", "least_change_taken_as_resolved": "13%"}, "mean bond length": {"bar": "missed, with an error in a change of 2.7% among films, against a bar of 2% and 22% for predicting no change", "least_change_taken_as_resolved": "4%"}, "mean coordination number": {"bar": "missed, with an error in a change of 13% (15% among films), against a bar of 10% and 69% for predicting no change", "least_change_taken_as_resolved": "17%"}}, "failed": {"Tauc gap, between like materials": "an error in a change of 29%, against a bar of 9% and 24% for predicting no change"}}, "remarks": ["Tauc's line is fitted to the cells' mean r²SCAN spectrum of independent electrons, raised by that much, where α is 100,000 to 400,000 cm⁻¹."], "density_g_per_cm3": {"mean": 4.299, "standard_error": 0.025, "cells": 6}, "youngs_modulus_gpa": {"mean": 17.626, "standard_error": 0.983, "cells": 6}, "refractive_index": {"mean": 2.68, "standard_error": 0.012, "cells": 4}, "static_dielectric_constant": {"mean": 10.468, "standard_error": 0.448, "cells": 4}, "tauc_gap_ev": {"mean": 1.469, "standard_error": 0.057, "cells": 4}, "mean_coordination": {"mean": 2.643, "standard_error": 0.01, "cells": 6}, "mean_bond_length_angstrom": {"mean": 2.401, "standard_error": 0.002, "cells": 6}, "formation_energy_ev_per_atom": {"mean": -0.153, "standard_error": 0.001, "cells": 6}, "reuss_lower_bound_on_youngs_modulus_gpa": 14.961, "neighbours": {"As": {"As": {"number": 0.361, "median_distance_angstrom": 2.523}, "Ge": {"number": 0.417, "median_distance_angstrom": 2.518}, "Se": {"number": 2.222, "median_distance_angstrom": 2.428}}, "Ge": {"As": {"number": 0.185, "median_distance_angstrom": 2.518}, "Ge": {"number": 0.074, "median_distance_angstrom": 2.59}, "Se": {"number": 3.58, "median_distance_angstrom": 2.383}}, "Se": {"As": {"number": 0.437, "median_distance_angstrom": 2.428}, "Ge": {"number": 1.585, "median_distance_angstrom": 2.383}, "Se": {"number": 0.022, "median_distance_angstrom": 2.362}}}, "spectrum": {"note": "Near and below the gap it includes the defect states that so fast a quench leaves.", "photon_energy_ev": [0.5, 1.0, 1.5, 2.0, 2.5, 3.0, 3.5, 4.0, 4.5], "epsilon_2": [0.0, 0.001, 0.543, 1.331, 3.43, 5.578, 6.38, 6.958, 7.742]}, "notes_on_the_results": {"remarks": ["HSE06's highest filled and lowest empty levels at Γ, which may be a defect's, lie 1.23, 1.15, 1.45, 1.60 eV apart in the cells. It puts the six levels on each side of the gap 0.51 eV further apart, on average, than r²SCAN does.", "The cells' own indices are 2.674, 2.683, 2.653, 2.711, and those cells' mean density is 4.321 g/cm³."]}, "run_times": ["melt and quench on a learned NEP in LAMMPS, and an anneal on PET-MAD-S 1.6, 6 runs (100 atoms): 700 to 1,049 s each on 4 vCPUs (AMD EPYC, Intel Xeon).", "r²SCAN+rVV10 relaxation in VASP, 6 runs (100 atoms): 623 to 1,488 s each on 16 vCPUs (AMD EPYC, Intel Xeon).", "r²SCAN response to a field in VASP, 4 runs (100 atoms): 1,444 to 2,426 s each on 16 vCPUs (AMD EPYC).", "r²SCAN+rVV10 force constants in VASP, 4 runs (100 atoms): 516 to 948 s each on 16 vCPUs (AMD EPYC, Intel Xeon).", "r²SCAN+rVV10 elastic constants in VASP, 6 runs (100 atoms): 927 to 1,323 s each on 16 vCPUs (AMD EPYC, Intel Xeon).", "HSE06 levels in VASP, 4 runs (100 atoms): 214 to 351 s each on 16 vCPUs (AMD EPYC, Intel Xeon).", "r²SCAN optical spectrum in VASP, 4 runs (100 atoms): 509 to 782 s each on 16 vCPUs (AMD EPYC, Intel Xeon)."]}